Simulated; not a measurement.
{"formula": "Li2ThSnSe4", "space_group": "P2/m", "property": "Bader charges", "method": {"name": "r²SCAN+rVV10, with Bader's analysis of the density", "program": "our DFT code", "known_error": "In our tests on over 100 crystals, our DFT code's and VASP's mean charges of an element differed by 0.01 e in the median, and by about 0.3 e at most, in perchlorates, where our DFT code's match a calculation with all the electrons."}, "notes": ["Sites are numbered by element in the order of the structure's list, and are given only where an element's atoms differ by 0.05 e or more.", "A Bader charge is not an oxidation state: in a salt it's usually smaller, and in an alloy it also counts how the atoms share the space.", "Our own script averages the atoms' charges, and gives any maximum of the density on a bond between two like atoms of a non-metal or metalloid to those atoms.", "The values leave out spin–orbit coupling."], "caution": "The crystal's structure or ground state is in some doubt; see the notes after the results.", "structure": {"cell": {"a": 6.805, "b": 4.201, "c": 7.332, "beta": 110.22}, "sites": [["Li", "1a", 0, 0, 0], ["Li", "1f", 0, 0.5, 0.5], ["Th", "1e", 0.5, 0.5, 0], ["Sn", "1g", 0.5, 0, 0.5], ["Se", "2m", 0.2409, 0, 0.7528], ["Se", "2n", 0.2413, 0.5, 0.2373]], "relaxed_in": "r²SCAN+rVV10", "starting_structure": "a calculated one from the Alexandria database"}, "values": {"mean_charges_e": {"Li": 0.91, "Th": 2.2, "Sn": 0.96, "Se": -1.24}, "charges_of_unlike_sites_e": {"Se1": -1.27, "Se2": -1.22}, "mean_basin_volumes_Å3": {"Li": 4.2, "Th": 21.9, "Sn": 22.8, "Se": 35.9}}, "ground_state": {"method": "r²SCAN+rVV10", "program": "our DFT code", "energy_above_hull_meV_per_atom": 51, "magnetic_order": "none"}, "notes_on_the_results": {"notes": ["The remaining notes are on the crystal's structure and ground state.", "At its size, the gap in r²SCAN+rVV10 is typically 20 to 40% too narrow, by our tests, and can be under half the real one."]}, "run_times": {"this_property": ["Our DFT code, r²SCAN+rVV10 single point with Bader charges (8 atoms, 200 k-points): 43 s on 4 vCPUs (Intel Xeon)."]}}